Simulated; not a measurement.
{"formula": "Fe3Ga", "space_group": "I4/mmm", "property": "relaxed structure and formation energy", "method": {"name": "r²SCAN", "program": "dft", "known_error": "On magnetic metals in our tests, it missed measured formation enthalpies by 0.08 eV per atom and volumes by 2% on average. Its competing phases and elements may have used any of our builds. Put on one zero, their energies agreed within 0.13 meV per atom in nine of ten, but about one magnetic run in fifty ended in another state."}, "notes": ["A learned potential took the relaxation's first steps, and DFT finished it. No distortion of lower symmetry was looked for, except any that an order of spins or orbitals brings, so the crystal may be unstable against one.", "The hull is built from a list of measured and predicted phases of these elements, in the same method. Most of those were relaxed by a learned potential and then loosely by DFT, which in a few left the potential's cell as it was.", "In our tests the cohesive energies of 22 transition metals missed by 0.4 eV per atom on average, and a compound carries its elements' errors in proportion.", "The states at the Fermi level are averaged over about 0.1 eV.", "A label such as Fe1 counts that element's sites, in the structure's order.", "The formation energy is relative to ferromagnetic bcc Fe and α-Ga.", "r²SCAN puts the magnetic metals Cr, Fe and Co too low in energy beside many of their compounds, so one that has been made can seem unstable, most of all where that element is among its competing phases. In our tests, the formation energies of CoSb, Co₂P, Zr₂Co, HfCo₂, FeGe, FeSi and Cr₃Si lay about 0.1 to 0.2 eV per atom above measured ones, but those of Pt's alloys with Cr or Fe (CrPt₃, FePt, FePt₃ and Fe₃Pt) lay about as far below.", "r²SCAN can give a metal moments that are too large, or that the real one lacks, and can choose the wrong order."], "values": {"formation_energy_eV_per_atom": -0.087, "energy_above_hull_meV_per_atom": 40, "cohesive_energy_eV_per_atom": 4.3, "band_gap_eV": 0.0, "states_at_fermi_level_per_eV_per_atom": 0.51, "unenhanced_sommerfeld_coefficient_mJ_per_K2_per_mol_of_atoms": 1.19, "density_g_per_cm3": 8.11, "volume_Å3_per_atom": 12.15, "magnetic_order": "ferromagnetic", "kind_of_order_is_decided_in_this_method": true, "net_moment_μB_per_formula_unit": 7.55, "dimensions_of_bonding": 3, "is_polar": false, "nearest_neighbours_Å": {"Fe–Fe": 2.53, "Fe–Ga": 2.53}, "neighbours": {"Fe1": "8 Fe at 2.53 Å and 4 Ga at 2.70 Å [cuboctahedron]", "Fe2": "8 Fe (4 at 2.53 and 4 at 2.70 Å) and 4 Ga at 2.53 Å [cuboctahedron]", "Ga": "12 Fe (8 at 2.53 and 4 at 2.70 Å) [cuboctahedron]"}, "shortest_distances_of_other_pairs_Å": {"Ga–Ga": 3.82}, "lowest_mixture_of_other_formulas": [{"formula": "Fe7Ga3", "space_group": "C2/m", "share_of_atoms": 0.625, "formation_energy_eV_per_atom": -0.106, "structure_is_from": "OQMD"}, {"formula": "Fe5Ga", "space_group": "C2/m", "share_of_atoms": 0.375, "formation_energy_eV_per_atom": -0.09, "structure_is_by_analogy": true}], "energy_above_that_mixture_meV_per_atom": 13}, "measured": ["Measured on GaFe3 (Pm-3m): volume 12.67 Å³/atom (diffraction).", "Measured on GaFe3 (Pm-3m): volume 12.45 Å³/atom (diffraction)."], "structure": {"cell": {"a": 3.822, "c": 6.654}, "sites": [["Fe", "2a", 0, 0, 0], ["Fe", "4d", 0, 0.5, 0.25], ["Ga", "2b", 0, 0, 0.5]], "relaxed_in": "r²SCAN", "before_relaxation": {"source": "a calculated one from the Open Quantum Materials Database", "space_group": "I4/mmm", "cell": {"a": 3.795, "c": 6.69}, "sites": [["Fe", "2a", 0, 0, 0], ["Fe", "4d", 0, 0.5, 0.25], ["Ga", "2b", 0, 0, 0.5]]}}, "notes_on_the_results": {"notes": ["The crystal lies 40 meV per atom above another structure of this formula, a measured one (COD 1525358) in space group Pm-3m. That structure has a formation energy of −0.126 eV per atom and 12.1 Å³ per atom, and is listed with 4 atoms in its primitive cell. On its own mesh of k-points, that structure's gap is zero in r²SCAN."]}, "run_times": {"relaxation_and_ground_state": ["The learned potential PET-OMat, first guess at the structure, which DFT may not use (4 atoms): 11 s on 4 vCPUs (AMD EPYC).", "r²SCAN single point, 9 runs: from 6 s (4 atoms, 200 k-points, spin-polarised) to 15 s (8 atoms, 432 k-points, spin-polarised, light settings) on 4 vCPUs (AMD EPYC), summing to 83 s.", "r²SCAN single point, 7 runs (spin-polarised): from 7 s (8 atoms, 432 k-points, light settings) to 28 s (16 atoms, 480 k-points) on 16 vCPUs (AMD EPYC), summing to 86 s.", "r²SCAN relaxation (4 atoms, 800 k-points, spin-polarised, 7 steps): 17 s on 4 vCPUs (AMD EPYC).", "r²SCAN relaxation, 7 runs (spin-polarised): from 15 s (4 atoms, 4,500 k-points, 6 steps) to 27 s (8 atoms, 400 k-points, 14 steps) on 16 vCPUs (AMD EPYC), summing to 2.4 min.", "r²SCAN single point with band energies (4 atoms, 4,500 k-points, bands at 392 k-points, spin-polarised): 13 s on 16 vCPUs (AMD EPYC).", "Together these used 71 vCPU-minutes."]}}